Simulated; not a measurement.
{"reaction": "[Fe(H₂O)₆]³⁺ + I⁻ ⇌ [FeI(H₂O)₅]²⁺ + H₂O", "what": "Binding of I⁻, to give Fe(III) with 1 × iodide, at a net charge of +2", "ligand": {"name": "iodide", "as_a_neutral_molecule": "HI", "SMILES_without_its_movable_protons,_and_with_its_donors_numbered": "[I-:1]"}, "about": "An equilibrium in water at 25 °C and infinite dilution, of the sort that decides what wet etches, cleans and polishes dissolve and keep in solution. A complex here has one central atom, and is given in its lowest form found, with whatever number of bound waters that has. Ions and ligands are crossed to fill series, so many of these species would really precipitate, polymerise or react further, or form too slowly to be seen, and none of that is considered.", "series": ["Binding of I⁻, to give M(III) with 1 × iodide, at a net charge of +2", "Binding of L, with a charge of −1, to give Fe(III) with 1 × L, at a net charge of +2", "Binding of I⁻, to give Fe(III) with n × iodide, at a net charge of +3 − n"], "method": {"solvent": "There are two models of the water, both inside a continuum. The fuller one gives each solute 12 explicit outer waters, beyond any that are bound to its centre. The other has no outer waters. The continuum has no hydrogen bonds, and hydrates small or highly charged ions too weakly, so without outer waters a reaction that neutralises charge is often too favourable by many powers of ten.", "structures": "The learned potential OrbMol-v2, with a cheap continuum and corrections from DFT, searched the number of bound waters, the donors, the protons' places, the shape and the conformation. The lowest forms were then relaxed in B3LYP-D4 by PySCF, in C-PCM water with SMD's radii, with def2-SVP on H to F, def2-TZVP on heavier atoms (less the main groups' f functions), and diffuse functions on N, chalcogens and halogens. They were ranked by their free energy in ωB97M-V, the main method, less 8 kJ/mol for each bound water, which is our estimate of its gain from outer waters. The lowest was given outer waters, as were any close second and any likely form with one or two more bound waters, which may last only among outer ones. The lowest of those was then taken, by that method and the potential's vibrations, or by DFT's own where those were in doubt. It's used in every method. The model with no outer waters uses the form from which that cluster was begun, which needn't be its own lowest. Except under its clusters, a species is described below as it is with no outer waters.", "outer_waters": "The learned potential searched about 250 arrangements of the outer waters on that form, and B3LYP-D4 relaxed the whole of the likeliest cluster in which the solute keeps its protons and ligands. Its vibrations are from one-sided differences of DFT's forces, less the potential's estimate of their anharmonic error. A solute X has the chemical potential of X(H₂O)₁₂, less that of (H₂O)₁₂ at a twelfth of the liquid's concentration. One minimum so stands for the liquid's many arrangements. Bound waters may come off as it relaxes, which leaves more than 12 outer ones, and those further ones are subtracted at water's own chemical potential. The solute's conformation isn't searched again among the waters, so it may keep an inner hydrogen bond that they would really open. A free ligand, or an ion with only water's ligands, usually has the mean of two or three independent searches. Any CCSD(T) value with outer waters is ωB97M-V's, plus what CCSD(T) changes in the reaction without them, in which each proton is for this counted as H₃O⁺ less H₂O. There is none if a species has another form among the waters.", "free_energies": "All methods share the terms for nuclear motion: a rigid rotor with B3LYP-D4's unscaled harmonic vibrations, from differences of its forces, with Grimme's free-rotor entropy for modes under about 100 cm⁻¹. Small imaginary wavenumbers, which waters' nearly free turns often give, count as real. The terms include the spin's multiplicity and the symmetry number, which for a complex and its clusters is that of its donors on the nearest ideal polyhedron, halved if it's chiral and its ligand isn't. A linear complex has the whole molecule's, if that is larger. Other forms, conformers and orbital degeneracy aren't counted. Solutes are at 1 mol/L, and water is the pure liquid.", "stand_ins": "So it searched again, with a closed-shell element standing in for the centre, for the forms of [FeI(H₂O)₅]²⁺. DFT relaxed both results with the real element, and the second was taken if it was clearly lower or a new form.", "energies": "Final energies are single points by PySCF, in the def2-TZVPD basis with density fitting, in SMD's continuum of water at 25 °C, with SMD18's radii for Br and I and at least 2 Å for each metal. Elements past Kr have def2's scalar-relativistic core potentials, and there is no other relativity, no spin–orbit coupling and no counterpoise correction. The second continuum is C-PCM, with 1.2 times the van der Waals radii (1.32 Å for H, and at least 2.4 Å for metals) and no surface tensions. The values in a vacuum are on the same structures. There most ions with two or more negative charges don't bind their last electrons, which only the basis holds in. Open shells are unrestricted. Several fillings of the centre's open shell were tried where its levels lie close.", "water": "With outer waters, a water molecule's chemical potential is the step from (H₂O)₁₂ to (H₂O)₁₃, by the means of about 16 searches of each. Without them, it's that of one molecule in the continuum, at 55.34 mol/L.", "properties": "Charges, spins and Wiberg's bond orders are of ωB97M-V's orbitals in SMD, in intrinsic atomic orbitals that are built on the free atoms' Hartree–Fock orbitals. The frontier levels are that calculation's too, where the lowest empty one is often a diffuse state, and the dipole is about the centre of mass.", "tests": "Of 464 species that were searched again with twice the starts, 13 came out over 14 kJ/mol lower with outer waters, which is 2.5 powers of ten in a constant, and 13 as much higher. The largest fall was 25 kJ/mol. Of 925 searches of outer waters on ions that had several, 1 ended over 25 kJ/mol above their middle one, or the lower of two. Such a stray is left out, but wouldn't be noticed in a complex with a ligand, which nearly always has only one. In 189 reactions with no outer waters, ωB97M-V/def2-QZVPPD was 2.9 kJ/mol from the main method on average (4.2% of their free energies' mean size). In 189 reactions with no outer waters, ωB97M-V by Psi4 was 0.9 kJ/mol from the main method on average (1.3% of their free energies' mean size).", "runs": "The runs below include those on rival forms, whose warnings needn't apply to the forms that are used."}, "results": [{"model": "with 12 outer waters", "equation": "[Fe(H₂O)₆]³⁺ + I⁻ ⇌ [FeI(H₂O)₅]²⁺ + H₂O", "known_error": "Against 553 binding constants that were measured, or follow from measured constants, ωB97M-V's values with 12 outer waters were 2.5 powers of ten off on average (50% of their mean size), with a mean error of +1.8. The other methods' average misses were: PBE0-D3(BJ) 3.3, r²SCAN-D4 2.9, CCSD(T) 2.5 (on 131). Between like-charged cases that differ only in the ion or the ligand, the 2741 changes were off by 67% of their measured mean size, and 92% of the 1754 of a power of ten or more had the right sign. Within one oxidation state, the 2708 changes were off by 67% of their measured mean size, and 92% of the 1736 of a power of ten or more had the right sign. The check of ωB97M-V, whose marks were 2 powers of ten, 50% and 85%, was missed. For the 270 with a ligand that we class, like this one, as binding by one donor, the mean error was +0.3, with a standard deviation of 1.9. For the 51 with this case's charges, the mean error was +0.3, with a standard deviation of 2.1. For the 19 with this ion, the mean error was +2.4, with a standard deviation of 4.2. For the 4 with this ligand, the mean error was −0.8.", "scatter": "Independent searches of one solute's outer waters scatter by about 6 kJ/mol, which here is a standard deviation of about 1.3 in the value.", "log₁₀ K of binding": {"ωB97M-V": -3.3, "PBE0-D3(BJ)": -1.6, "r²SCAN-D4": -0.7}, "agreement": "The 3 methods agree in sign, and span 2.6, or 79% of ωB97M-V's value. They share the structures and the model of the water, whose errors aren't in that spread."}, {"model": "with no outer waters", "equation": "[Fe(H₂O)₆]³⁺ + I⁻ ⇌ [FeI(H₂O)₅]²⁺ + H₂O", "known_error": "Against 553 binding constants that were measured, or follow from measured constants, ωB97M-V's values with no outer waters were 9.3 powers of ten off on average (185% of their mean size), with a mean error of +9.3. The other methods' average misses were: PBE0-D3(BJ) 10.0, r²SCAN-D4 10.1, LC-ωPBE-D3(BJ) 10.4, CCSD(T) 9.1 (on 188). Between like-charged cases that differ only in the ion or the ligand, the 2741 changes were off by 121% of their measured mean size, and 93% of the 1754 of a power of ten or more had the right sign. Within one oxidation state, the 2708 changes were off by 120% of their measured mean size, and 93% of the 1736 of a power of ten or more had the right sign. The check of ωB97M-V, whose marks were 2 powers of ten, 50% and 85%, was missed. For the 270 with a ligand that we class, like this one, as binding by one donor, the mean error was +6.9, with a standard deviation of 5.1. For the 51 with this case's charges, the mean error was +10.5, with a standard deviation of 5.4. For the 19 with this ion, the mean error was +18.2, with a standard deviation of 9.7. For the 4 with this ligand, the mean error was +4.8.", "log₁₀ K of binding": {"ωB97M-V": 6.7, "PBE0-D3(BJ)": 9.2, "r²SCAN-D4": 10.6, "LC-ωPBE-D3(BJ)": 8.0}, "agreement": "The 4 methods agree in sign, and span 3.9, or 58% of ωB97M-V's value. They share the structures and the model of the water, whose errors aren't in that spread.", "in_another_continuum": {"ωB97M-V in C-PCM": 9.5}}], "free_energy's_parts_kJ_per_mol": {"ωB97M-V energy in a vacuum": -1216.7, "ωB97M-V SMD solvation": 1187.3, "B3LYP-D4 nuclear motion, with spin and symmetry": -8.7, "total with no outer waters": -38.1, "ωB97M-V change to the model with outer waters": 56.7, "total with 12 outer waters": 18.6}, "species": [{"species": "[Fe(H₂O)₆]³⁺", "spin": "sextet", "spins_tried": ["sextet"], "ωB97M-V_⟨S²⟩": 8.754, "coordination_number": 6, "shape": "octahedral", "bonds_to_the_centre": [{"donor": "H₂O", "B3LYP-D4_lengths_Å": [2.031, 2.032, 2.033, 2.034, 2.035, 2.036], "ωB97M-V_bond_orders": [0.27, 0.26, 0.27, 0.27, 0.27, 0.27]}], "ωB97M-V_charges_e": {"Fe": 2.03, "H₂O, on average": 0.16}, "ωB97M-V_spin_on_the_centre": 4.42, "most_positive_proton": {"on": "O", "ωB97M-V_charge_e": 0.46, "B3LYP-D4_bond_length_Å": 0.974}, "ωB97M-V_levels_eV": {"highest filled": -12.939, "lowest empty": -2.692}, "ωB97M-V_dipole_D": 3.85, "ωB97M-V_SMD_solvation_energy_kJ_per_mol": -1959.8, "B3LYP-D4_zero_point_energy_kJ_per_mol": 389.2, "symmetry_number": 24, "searched": {"relaxations by the learned potential": 264, "constitutions ranked by DFT": 7, "forms that DFT began to relax": 4}, "its_clusters_with_outer_waters": [{"hydrogen_bonds_given_to_the_outer_waters": 12, "hydrogen_bonds_taken_from_them": 2, "ωB97M-V_charge_on_them_e": 1.03, "B3LYP-D4_bonds_to_the_centre_Å": {"H₂O": [2.023, 2.024, 2.038, 2.044, 2.055, 2.057]}, "ωB97M-V_chemical_potential_less_that_with_no_outer_waters_kJ_per_mol": -102.1}, {"hydrogen_bonds_given_to_the_outer_waters": 12, "hydrogen_bonds_taken_from_them": 1, "ωB97M-V_charge_on_them_e": 1.04, "B3LYP-D4_bonds_to_the_centre_Å": {"H₂O": [2.01, 2.022, 2.025, 2.03, 2.066, 2.083]}, "ωB97M-V_chemical_potential_less_that_with_no_outer_waters_kJ_per_mol": -101.3}, {"hydrogen_bonds_given_to_the_outer_waters": 12, "hydrogen_bonds_taken_from_them": 1, "ωB97M-V_charge_on_them_e": 1.06, "B3LYP-D4_bonds_to_the_centre_Å": {"H₂O": [2.021, 2.022, 2.025, 2.046, 2.066, 2.074]}, "ωB97M-V_chemical_potential_less_that_with_no_outer_waters_kJ_per_mol": -102.6}]}, {"species": "I⁻", "spin": "singlet", "ωB97M-V_most_negative_donor's_charge_e": -1.0, "ωB97M-V_levels_eV": {"highest filled": -8.031, "lowest empty": 1.075}, "ωB97M-V_dipole_D": 0.0, "ωB97M-V_SMD_solvation_energy_kJ_per_mol": -234.9, "B3LYP-D4_zero_point_energy_kJ_per_mol": 0.0, "symmetry_number": 1, "its_clusters_with_outer_waters": [{"hydrogen_bonds_given_to_the_outer_waters": 0, "hydrogen_bonds_taken_from_them": 4, "ωB97M-V_charge_on_them_e": -0.2, "ωB97M-V_chemical_potential_less_that_with_no_outer_waters_kJ_per_mol": -5.4}, {"hydrogen_bonds_given_to_the_outer_waters": 0, "hydrogen_bonds_taken_from_them": 5, "ωB97M-V_charge_on_them_e": -0.24, "ωB97M-V_chemical_potential_less_that_with_no_outer_waters_kJ_per_mol": -13.8}, {"hydrogen_bonds_given_to_the_outer_waters": 0, "hydrogen_bonds_taken_from_them": 4, "ωB97M-V_charge_on_them_e": -0.22, "ωB97M-V_chemical_potential_less_that_with_no_outer_waters_kJ_per_mol": -7.8}]}, {"species": "[FeI(H₂O)₅]²⁺", "spin": "sextet", "spins_tried": ["sextet"], "ωB97M-V_⟨S²⟩": 8.758, "coordination_number": 6, "shape": "octahedral", "opposite_each_other": ["H₂O and H₂O", "H₂O and H₂O", "H₂O and I"], "bonds_to_the_centre": [{"donor": "I", "B3LYP-D4_lengths_Å": [2.598], "ωB97M-V_bond_orders": [0.74]}, {"donor": "H₂O", "B3LYP-D4_lengths_Å": [2.073, 2.078, 2.084, 2.089, 2.152], "ωB97M-V_bond_orders": [0.24, 0.24, 0.23, 0.23, 0.16]}], "ωB97M-V_charges_e": {"Fe": 1.82, "I": -0.5, "H₂O, on average": 0.13}, "ωB97M-V_spin_on_the_centre": 4.28, "most_positive_proton": {"on": "O", "ωB97M-V_charge_e": 0.453, "B3LYP-D4_bond_length_Å": 0.973}, "ωB97M-V_levels_eV": {"highest filled": -9.71, "lowest empty": -2.451}, "ωB97M-V_dipole_D": 24.44, "ωB97M-V_SMD_solvation_energy_kJ_per_mol": -976.6, "B3LYP-D4_zero_point_energy_kJ_per_mol": 327.5, "symmetry_number": 4, "searched": {"relaxations by the learned potential": 396, "constitutions ranked by DFT": 12, "forms that DFT began to relax": 12}, "B3LYP-D4_harmonic_wavenumbers_cm⁻¹": "15i 71 83 110 122 132 138 144 155 161 172 174 190 212 246 291 292 347 355 365 396 414 422 445 488 623 639 645 667 724 1568 1580 1587 1588 1595 3715 3719 3719 3722 3732 3792 3796 3797 3797 3810", "B3LYP-D4_atoms_Å": "Fe 0.000 0.000 0.000; I 2.522 -0.508 0.360; O 0.326 1.788 -1.007; O -0.297 1.063 1.774; O -0.708 -1.690 0.970; O -0.127 -1.035 -1.805; O -2.089 0.378 -0.355; H -0.462 2.333 -1.180; H 1.032 2.401 -0.737; H -0.441 2.021 1.679; H -1.007 0.733 2.353; H -0.300 -2.010 1.793; H -1.672 -1.723 1.106; H 0.229 -0.580 -2.588; H -1.004 -1.373 -2.060; H -2.475 1.119 0.143; H -2.360 0.503 -1.280", "its_clusters_with_outer_waters": [{"hydrogen_bonds_given_to_the_outer_waters": 10, "hydrogen_bonds_taken_from_them": 2, "ωB97M-V_charge_on_them_e": 0.78, "B3LYP-D4_bonds_to_the_centre_Å": {"I": [2.672], "H₂O": [2.012, 2.052, 2.06, 2.101, 2.195]}, "ωB97M-V_chemical_potential_less_that_with_no_outer_waters_kJ_per_mol": -63.4}], "the_first_cluster's_B3LYP-D4_atoms_Å": "Fe 0.000 0.000 0.000; I 2.644 0.382 0.021; O -0.364 1.845 -0.938; O -0.308 0.838 1.803; O 0.013 -1.835 0.918; O 0.066 -1.024 -1.787; O -2.182 -0.176 -0.160; H -1.262 2.179 -0.669; H 0.261 2.599 -0.711; H -0.195 1.810 1.993; H -0.955 0.445 2.464; H 0.631 -1.945 1.708; H -0.884 -2.125 1.222; H -0.176 -0.454 -2.559; H -0.547 -1.816 -1.824; H -2.582 0.705 0.049; H -2.508 -0.380 -1.077; O 0.119 -1.178 5.072; H -0.665 -0.799 4.606; H 0.533 -0.427 5.524; O -0.106 3.443 2.316; H 0.325 3.675 3.153; H -1.068 3.646 2.434; O -2.585 -2.155 1.656; H -2.737 -1.505 0.931; H -3.208 -2.884 1.522; O -2.818 2.438 0.011; H -3.533 2.787 -0.541; H -2.863 2.923 0.874; O -3.785 1.732 4.167; H -3.755 1.973 5.108; H -4.716 1.514 3.996; O -3.039 -0.655 -2.683; H -3.929 -0.359 -2.926; H -2.408 -0.075 -3.168; O 1.028 3.936 -0.142; H 0.708 3.877 0.790; H 1.991 3.835 -0.089; O -1.955 -0.252 3.533; H -2.669 0.379 3.781; H -2.367 -0.978 3.013; O -2.803 3.643 2.446; H -3.267 4.485 2.566; H -3.193 3.017 3.105; O -1.718 -2.996 -1.997; H -2.012 -3.290 -1.121; H -2.393 -2.345 -2.287; O -0.871 0.844 -3.506; H -0.490 1.203 -4.321; H -0.662 1.481 -2.790; O 1.582 -2.158 2.996; H 2.398 -1.640 2.916; H 1.107 -1.777 3.781"}], "run_times": ["a search by a learned potential (OrbMol-v2, with a cheap continuum), with single points by B3LYP-D4 in C-PCM water in PySCF, 3 runs (3 to 22 atoms): 18 to 559 s each on 8 vCPUs (AMD EPYC, Intel Xeon).", "relaxation of the likeliest forms by B3LYP-D4 in C-PCM water, in PySCF, 4 runs (17 to 22 atoms): 231 to 1,267 s each on 8 vCPUs (AMD EPYC).", "a search by a learned potential (OrbMol-v2, with a cheap continuum), with single points and forces by B3LYP-D4 in C-PCM water in PySCF, 2 runs (20 to 22 atoms): 166 to 655 s each on 8 vCPUs (AMD EPYC).", "relaxation of the likeliest forms by B3LYP-D4 in C-PCM water, in PySCF (3 atoms): 17 s on 4 vCPUs (AMD EPYC).", "vibrations by B3LYP-D4 in C-PCM water, in PySCF (3 atoms): 5 s on 4 vCPUs (AMD EPYC).", "def2-TZVPD single points in PySCF, in four functionals in SMD water, and in ωB97M-V also in C-PCM and a vacuum, 8 runs (1 to 22 atoms): 9 to 854 s each on 4 vCPUs (AMD EPYC, Intel Xeon).", "vibrations by B3LYP-D4 in C-PCM water, in PySCF, 3 runs (17 to 19 atoms): 302 to 408 s each on 16 vCPUs (AMD EPYC, Intel Xeon).", "a search of outer waters by a learned potential (OrbMol-v2, with a cheap continuum), 7 runs (37 to 55 atoms): 407 to 1,110 s each on 32 vCPUs (AMD EPYC).", "relaxation with outer waters by B3LYP-D4 in C-PCM water, in PySCF, 7 runs (37 to 55 atoms): 264 to 1,444 s each on 16 vCPUs (AMD EPYC, Intel Xeon).", "vibrations with outer waters by B3LYP-D4 in C-PCM water, in PySCF, 15 runs (37 to 55 atoms): 628 to 3,474 s each on 32 vCPUs (AMD EPYC, Intel Xeon).", "def2-TZVPD single points in PySCF, in three functionals in SMD water, 4 runs (53 to 55 atoms): 1,292 to 1,897 s each on 16 vCPUs (AMD EPYC).", "single point by B3LYP-D4 in C-PCM water, in PySCF (1 atoms): 11 s on 4 vCPUs (Intel Xeon).", "def2-TZVPD single points in PySCF, in three functionals in SMD water, 3 runs (37 atoms): 615 to 781 s each on 8 vCPUs (AMD EPYC).", "a search by a learned potential (OrbMol-v2, with a cheap continuum and a closed-shell stand-in for the centre), with single points and forces by B3LYP-D4 in C-PCM water in PySCF (17 atoms): 169 s on 8 vCPUs (AMD EPYC)."]}